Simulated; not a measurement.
{"formula": "BiSb", "space_group": "P2/m", "property": "Mössbauer parameters", "of": {"nucleus": "121Sb"}, "method": {"name": "r²SCAN+rVV10", "program": "dft", "known_error": "In our tests its isomer shifts missed 16 measured ones by 0.5 mm/s on average, and its quadrupole couplings missed 83 measured ones of various elements, three of them Sb's, by 10% in the median."}, "notes": ["The parameters are for atoms at rest. Velocities are for the γ ray of 37.13 keV. The coupling is eQVzz, for the ground level's tabulated quadrupole moment Q of −543 mb (Stone, IAEA, INDC(NDS)-0833, 2021).", "The isomer shift is against InSb, from the density at the nucleus by a straight line that is fitted to the measured shifts of 16 sites. In our tests that line put InSb itself at +0.47 mm/s, and not at zero. How well it ranks similar crystals hasn't been tested.", "Spin–orbit coupling is left out, which can move the gradients at and beside Bi and Sb. In our tests it moved some heavy elements' by next to nothing, and Bi's in Bi₂Se₃ by over half.", "Where the asymmetry is near 1, the signs and Vzz's axis say little."], "caution": "The crystal's structure or ground state is in some doubt; see the notes after the results.", "values": {"sites": {"Sb": {"isomer_shift_mm_per_s": -2.3, "quadrupole_coupling_mm_per_s": 3.11, "Vzz_1e21_V_per_m2": -7.1, "asymmetry": 0.82, "Vzz_axis": "at 70° to its shortest bond (to Sb)"}}}, "structure": {"cell": {"a": 4.667, "b": 4.43, "c": 6.495, "beta": 94.9}, "sites": [["Bi", "2m", 0.0328, 0, 0.2367], ["Sb", "2n", 0.4676, 0.5, 0.2768]], "relaxed_in": "r²SCAN+rVV10", "starting_structure": "a calculated one from the Alexandria database"}, "ground_state": {"method": "r²SCAN+rVV10", "program": "dft", "energy_above_hull_meV_per_atom": 14, "magnetic_order": "none"}, "notes_on_the_results": {"notes": ["By Löwdin's projections, Sb's valence shell holds 1.78 s and 3.26 p electrons, of which the p orbital along the axis of Vzz holds 1.16 electrons, and the two across it 1.05 each on average. These counts move charge from anions to cations, so they compare only between sites with like neighbours, and to about 0.03 electron. In our tests an imbalance of under 0.2 electron followed the gradient poorly. In a few test crystals an s electron was worth about −19 mm/s of shift, and a p electron +1.", "The remaining notes are on the crystal's structure and ground state.", "The crystal lies 14 meV per atom above another structure of this formula, one from the Materials Project in space group R3m."]}, "run_times": {"this_property": ["r²SCAN+rVV10 single point with electric field gradients, 2 runs (4 atoms): 14 s (3,042 k-points) and 37 s (7,448 k-points) on 16 vCPUs (AMD EPYC).", "r²SCAN+rVV10 single point (4 atoms, 1,584 k-points): 14 s on 16 vCPUs (AMD EPYC).", "Together these used 17 vCPU-minutes."]}}